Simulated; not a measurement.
{"formula": "Li4SrP2", "space_group": "R-3m", "property": "large polarons", "method": {"name": "r²SCAN, by Fröhlich's model and Feynman's solution of it, from the band masses, the Born charges and the vibrations at Γ", "program": "dft", "known_error": "In our tests on six simple semiconductors and halides, the electrons' coupling lay within 20% of the value that follows from measurements in five (listed by Devreese, arXiv:cond-mat/0004497) and was half of it in CuCl (whose measured phonon we took from memory), and holes, edges of d or f bands and compounds of Pb, Bi or Po weren't tested."}, "notes": ["Masses are in electron masses, at the polar phonons' energy from each band edge, and α is the Fröhlich coupling. The model leaves out short-range forces, which can trap a carrier whatever its α.", "Here k is in the reciprocal vectors of the cell that is given.", "The remaining notes are on the crystal's structure and ground state.", "The gap in r²SCAN is typically 20 to 30% too narrow, by our tests."], "caution": "Some of these results are doubtful; see the notes after them.", "structure": {"cell": {"a": 4.284, "c": 23.526}, "sites": [["Li", "6c", 0, 0, 0.1377], ["Li", "6c", 0, 0, 0.4298], ["Sr", "3a", 0, 0, 0], ["P", "6c", 0, 0, 0.2458]], "relaxed_in": "r²SCAN", "starting_structure": "a calculated one from the Materials Project"}, "values": {"electron_frohlich_coupling": 1.16, "electron_polaron_binding_meV": 44, "electron_polaron_mass_m_e": 0.57, "hole_frohlich_coupling": 1.31, "hole_polaron_binding_meV": 49, "hole_polaron_mass_m_e": 0.83, "mean_longitudinal_polar_phonon_meV": 37}, "ground_state": {"method": "r²SCAN", "program": "dft", "energy_above_hull_meV_per_atom": 0, "magnetic_order": "none"}, "notes_on_the_results": {"notes": ["ε∞ is 6.67 and ε₀ is 14.7, and 1/ε∞ − 1/ε₀, as a mean over directions, is 0.0814. The longitudinal polar modes that screen most lie between 21 and 59 meV.", "Electrons, at the zone-boundary point k = (0, 0.5, 1): the conductivity mass is 0.44, and α uses ⟨√m⟩² = 0.53. Summed over the polar modes, α is 1.16, and with a mean phonon of 37 meV the length √(ħ/2mω) is 13.8 Å. The polaron is bound by 43.9 meV, and its mass is 0.57. With the band's anisotropy, the coupling is taken to add to the polaron's mass as α = 1.45 would in a round band. By direction and band, the masses run from about 0.21 to 1.3 or more, so one mass stands for them only roughly.", "Holes, at Γ: the conductivity mass is 0.64, and α uses ⟨√m⟩² = 0.67, over 2 bands. Summed over the polar modes, α is 1.31, and with a mean phonon of 37 meV the length √(ħ/2mω) is 12.3 Å. The polaron is bound by 49.4 meV, and its mass is 0.83. By direction and band, the masses run from about 0.23 to 2.6 or more, so one mass stands for them only roughly.", "With so narrow a calculated gap, ε∞ and a light band's mass can be far off, and the polarons' values with them."]}, "run_times": {"this_property": ["r²SCAN DFPT Γ-point phonons, permittivity and Born charges with their ground state (7 atoms, 196 k-points, further k-points of its own for the field's response): 18 s on 16 vCPUs (AMD EPYC).", "r²SCAN single point with band energies, 2 runs (7 atoms, 81 k-points): 9 s (bands at 98 k-points) and 9 s (bands at 56 k-points) on 4 vCPUs (AMD EPYC).", "Together these used 6.0 vCPU-minutes."]}}